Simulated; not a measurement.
{"formula": "Ba2Pd6CuSb", "space_group": "C2/m", "property": "optical response and colour of a metal", "method": {"name": "r²SCAN", "program": "dft", "known_error": "In our tests on 21 metals, its reflectance near 633 nm missed the measured one by 4 percentage points in the median, but by 19 to 28 in copper, TiN and AuAl₂, and in an earlier test by 38 in VN."}, "notes": ["The spectrum is that of independent particles, without local fields or spin–orbit coupling. The free electrons' damping isn't calculated, but taken as 0.1 eV. The transitions between bands are smeared by 0.1 eV, and their lifetimes, which would smooth peaks and dips, are left out.", "A reflectance is a flat surface's at normal incidence, and the colour is that of its mirror reflection in daylight. They and ε are means over polarisations. The film is free-standing and has that mean ε, and the sunlight is AM1.5G. The sphere is far smaller than the wavelength, and a value for a range is a mean over photon energy.", "The lowest plasmon is taken as the first energy at which ε₁ rises through zero with an ε₂ under 2, or under 5 if that zero is sharp."], "structure": {"cell": {"a": 12.544, "b": 5.665, "c": 8.582, "beta": 132.5}, "sites": [["Ba", "4i", 0.2638, 0, 0.7198], ["Pd", "4i", 0.2452, 0, 0.1038], ["Pd", "8j", 0.0199, 0.2396, 0.7676], ["Cu", "2a", 0, 0, 0], ["Sb", "2d", 0, 0.5, 0.5]], "relaxed_in": "r²SCAN", "starting_structure": "a calculated one from the Alexandria database"}, "values": {"unscreened_plasma_energy_of_free_electrons_eV": 2.57, "least_unscreened_plasma_energy_over_polarisations_eV": 2.14, "polarisation_of_plasmon_and_onset": "in the direction in which the crystal conducts best", "lowest_plasmon_eV": null, "interband_onset_eV": null, "reflectance_percent": {"450 nm": 51, "550 nm": 54, "633 nm": 51, "650 nm": 51}, "permittivity_at_633_nm": {"ε1": 2.1, "ε2": 19}, "interband_ε2": {"0.5 eV": 36, "0.75 eV": 23, "1 eV": 26, "1.25 eV": 23, "1.5 eV": 21, "2 eV": 19, "3 eV": 10, "5 eV": 4.2}, "colour_CIELAB": {"L*": 78, "a*": -3, "b*": 2, "C*": 3}, "sunlight_absorbed_by_an_opaque_piece_percent": 47, "daylight_through_a_10_nm_film_percent": 25, "width_of_hyperbolic_range_eV": 0.0, "absorption_of_a_small_sphere_in_water_um2_per_um3": {"400 to 700 nm": 18, "700 to 1350 nm": 5.7}, "mean_interband_ε2_from_800_to_2500_nm": 25}, "ground_state": {"method": "r²SCAN", "program": "dft", "energy_above_hull_meV_per_atom": 75, "magnetic_order": "none"}, "notes_on_the_results": {"notes": ["The free electrons' plasma energy is 2.57 eV (2.8 along b, 2.7 at 5° from c and 2.1 nearly perpendicular to the bc plane). The plasmon is given for light polarised in the direction in which the crystal conducts best. That polarisation's ε₁ first rises through zero at 0.70 eV, but with an ε₂ of 32 that is too damped to count as a plasmon. That polarisation has no plasmon up to 24 eV.", "For light polarised in the direction in which the crystal conducts best, the ε₂ of the transitions between bands is already over 1 at 0.3 eV, the lowest energy that is looked at, so no onset is given.", "At 633 nm, by axis, ε is −0.37 + 20i at 60° from a, 0.52 + 20i at 17° from c and 6.1 + 16i along b. Depending on the polarisation, the reflectance runs from 46 to 55%, a contrast of 9 points.", "The absorption of a small sphere of it in water has no strong, clear peak between 0.5 and 5 eV, but rises to 83 μm² per μm³ by 5 eV. The sphere's plasmon needs ε₁ near −3.5 and a small ε₂.", "From 5.25 eV to 8 eV, the highest that is looked at, ε₁ is negative for one polarisation and positive for another, and that is the widest of several such stretches. But to count as hyperbolic it has to be larger in size than ε₂ in both, and no such range is 0.05 eV wide. Within that stretch it comes nearest at 6.36 eV, where ε is −0.75 + 3.9i at 7° from c and 0.68 + 3.7i nearly perpendicular to the bc plane."]}, "run_times": {"this_property": ["r²SCAN single point with independent-particle optics (10 atoms, 288 k-points, 144-point k-mesh for the optics, 186 bands, k·p interpolation between the k-points): 99 s on 16 vCPUs (Intel Xeon)."]}}